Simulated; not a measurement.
{"material": "Ni₃Si on 3C-SiC(110)", "family": "contacts to silicon carbide", "design": {"semiconductor": "3C-SiC", "face": "(110)", "contact": "Ni3Si"}, "name": "Ni₃Si on 3C-SiC(110)", "semiconductor": "3C-SiC", "semiconductor_face": "(110)", "contact": "Ni3Si", "contact_structure": "Cu₃Au type", "contact_space_group": "Pm-3m", "spin": "none, so any magnetic order is left out", "terminating_element": null, "segregated_element": null, "method": "Periodic cells of alternating semiconductor and contact, each with two interfaces and its own orientation of the contact, which takes the strain. The learned potential PET-MAD chose each cell's endings and arrangement. Our DFT code then relaxed all but the semiconductor's middle in r²SCAN (PAW, 480 eV). A barrier joins r²SCAN's Fermi level to the bulk's HSE06 band edges through the electrostatic potential in that middle, with spin–orbit coupling in the valence edge. It and the interface energy are means of the cell's two interfaces. The interface energy is against the bulk semiconductor and the strained contact, whose strain energy is the learned potential's, at the chemical potentials given, which are in the middle of any range that is left free, and against the pure element for any added atoms. That with no reservoir has each cell at the potentials that favour it least, of those that the two crystals allow. A relaxation has settled once its forces are under 0.12 eV/Å and the next step promises under 0.03 eV, or once they are under 0.35 eV/Å and two steps have gained under 0.03 eV.", "check_against_measurements": {"summary": "This method failed its comparison with measurements on such contacts. Against 8 published barriers of cleanly laid or reacted contacts on bare 6H-SiC, it was 0.39 eV off (root mean square), and 0.18 eV too high on average. Seven more, on oxygen-covered 3C-SiC, were 0.71 eV too low. Over all 15, the difference between two contacts was 0.51 eV off, which is worse than the 0.41 eV of predicting none, and had the right sign in only 12 of 23 pairs that differ by 0.2 eV or more. Most compounds, and interface energies, are unchecked. The calculated gaps are 0.11 to 0.14 eV under the measured ones in Hara's thesis (Kyoto University). So these values are this method's, and aren't known to be a real contact's.", "properties": {}}, "notes": ["with one cell, the barrier is that of the arrangement found, and another search could give a different one", "every interface is clean and at 0 K; the search lets the outer 3 to 4 Å of each crystal mix, which for a reactive metal can take up most or all of the contact, as that may be only 11 Å thick", "the search is short and can miss the lowest arrangement, and the barriers have no image lowering or band bending", "the k-mesh is shifted to leave out the zone's centre, so states at a band's very edge aren't sampled; a negative barrier means that the Fermi level lies in the band, and its size is rough", "VASP supplied the band edges' small steps from the k-mesh to the true extrema, and the spin–orbit shift"], "electron_barrier_eV": 0.7, "hole_barrier_eV": 1.52, "hse06_band_gap_eV": 2.22, "interface_energy_J_per_m2": 2.32, "interface_energy_with_no_reservoir_J_per_m2": 2.59, "values_are": "means over the cells", "cells_without_a_result": 0, "barrier_standard_error_eV": 0.27, "barrier_standard_error_is": "from the 0.27 eV by which such a contact's cells usually scatter", "chemical_potentials_against_the_elements_eV": {"Si": -0.36, "C": -0.36, "Ni": -0.46}, "cells": [{"contact_face": "(110)", "contact_strains_percent": [2.6, 2.6], "area_angstrom2": 53.6, "formula": "C47Ni45Si67", "electron_barrier_eV": 0.7, "hole_barrier_eV": 1.52, "interface_energy_J_per_m2": 2.32, "k_mesh": [4, 4, 1], "largest_force_eV_per_angstrom": 0.08, "relaxation_settled": true, "thickest_mixed_layer_angstrom": 0.0, "contact_atoms": 63, "contact_atoms_over_3.6_angstrom_from_the_semiconductors": 40, "structure_from_the_learned_potential": {"lattice_angstrom": [[6.157, 0.0, 0.0], [0.0, 8.707, 0.0], [-0.193, 2.435, 31.902]], "species": ["Si", "Si", "Si", "Ni", "Ni", "Ni", "Si", "Ni", "Ni", "Ni", "Ni", "Ni", "Si", "Si", "Ni", "Si", "Si", "C", "Si", "Si", "C", "C", "Si", "C", "C", "C", "Si", "Si", "C", "Si", "C", "Si", "Si", "C", "Si", "C", "Si", "C", "Si", "C", "Si", "C", "Si", "C", "Si", "C", "Si", "C", "Si", "C", "Si", "C", "Si", "C", "Si", "C", "Si", "C", "Si", "C", "Si", "C", "Si", "C", "Si", "C", "Si", "C", "Si", "C", "Si", "C", "Si", "C", "Si", "C", "Si", "C", "Si", "C", "Si", "C", "Si", "C", "Si", "C", "Si", "C", "Si", "C", "Si", "C", "Si", "C", "Si", "C", "Si", "Si", "C", "Si", "C", "C", "Si", "C", "Si", "C", "C", "Si", "C", "Si", "Si", "Ni", "Ni", "Si", "Si", "Si", "Ni", "Ni", "Ni", "Ni", "Ni", "Ni", "Ni", "Ni", "Si", "Ni", "Si", "Ni", "Si", "Ni", "Ni", "Ni", "Ni", "Ni", "Ni", "Ni", "Ni", "Ni", "Si", "Si", "Si", "Ni", "Ni", "Ni", "Ni", "Ni", "Ni", "Ni", "Ni", "Ni", "Si", "Si", "Si", "Ni", "Ni", "Ni", "Ni", "Ni", "Ni"], "cartesian_positions_angstrom": [[5.526, 7.01, -12.184], [1.378, 3.842, -12.172], [3.241, 1.086, -12.12], [3.069, 5.268, -12.21], [5.533, 2.715, -12.224], [1.306, 8.26, -11.954], [3.137, 7.214, -10.982], [1.229, 1.884, -10.865], [1.031, 5.831, -10.787], [5.025, 1.062, -10.632], [3.589, 3.009, -10.737], [4.722, 5.578, -10.577], [5.979, 3.803, -10.187], [0.509, 8.58, -9.892], [2.779, 0.344, -9.86], [2.775, 4.788, -9.806], [4.585, 2.097, -8.567], [3.039, 3.3, -8.526], [4.625, 6.556, -8.519], [1.529, 2.164, -8.5], [3.094, 7.651, -8.447], [6.128, 3.204, -8.422], [1.606, 6.515, -8.397], [0.058, 7.573, -8.402], [4.607, 1.084, -6.948], [4.625, 5.449, -6.955], [6.146, 4.343, -6.938], [3.073, 0.011, -6.938], [1.536, 1.094, -6.923], [3.096, 4.356, -6.935], [1.543, 5.406, -6.896], [0.002, 0.011, -6.908], [4.614, 6.532, -5.396], [3.087, 3.262, -5.399], [4.62, 2.173, -5.4], [3.076, 7.62, -5.386], [1.54, 6.532, -5.378], [6.152, 3.267, -5.388], [1.538, 2.184, -5.39], [6.155, 7.619, -5.382], [0.0, 0.0, -3.848], [4.618, 5.442, -3.848], [0.0, 4.354, -3.848], [4.618, 1.088, -3.848], [3.079, 0.0, -3.848], [1.539, 5.442, -3.848], [3.079, 4.354, -3.848], [1.539, 1.088, -3.848], [1.539, 2.177, -2.309], [0.0, 7.619, -2.309], [1.539, 6.531, -2.309], [0.0, 3.265, -2.309], [4.618, 2.177, -2.309], [3.079, 7.619, -2.309], [4.618, 6.531, -2.309], [3.079, 3.265, -2.309], [3.079, 4.354, -0.77], [1.539, 1.088, -0.77], [3.079, 0.0, -0.77], [1.539, 5.442, -0.77], [6.157, 4.354, -0.77], [4.618, 1.088, -0.77], [6.157, 0.0, -0.77], [4.618, 5.442, -0.77], [4.618, 6.531, 0.77], [3.079, 3.265, 0.77], [4.618, 2.177, 0.77], [3.079, 7.619, 0.77], [1.539, 6.531, 0.77], [0.0, 3.265, 0.77], [1.539, 2.177, 0.77], [0.0, 7.619, 0.77], [0.0, 0.0, 2.309], [4.618, 5.442, 2.309], [0.0, 4.354, 2.309], [4.618, 1.088, 2.309], [3.079, 0.0, 2.309], [1.539, 5.442, 2.309], [3.079, 4.354, 2.309], [1.539, 1.088, 2.309], [1.539, 2.177, 3.848], [0.0, 7.619, 3.848], [1.539, 6.531, 3.848], [0.0, 3.265, 3.848], [4.618, 2.177, 3.848], [3.079, 7.619, 3.848], [4.618, 6.531, 3.848], [3.079, 3.265, 3.848], [3.088, 4.352, 5.371], [1.538, 1.092, 5.392], [3.076, 0.008, 5.389], [1.542, 5.432, 5.373], [0.005, 4.354, 5.405], [4.618, 1.1, 5.407], [-0.015, -0.008, 5.405], [4.62, 5.435, 5.372], [1.504, 6.507, 6.913], [1.58, 2.213, 6.932], [3.022, 7.61, 6.915], [4.513, 6.471, 6.948], [3.133, 3.309, 6.936], [0.03, 3.277, 6.957], [4.65, 2.204, 6.971], [6.105, 7.532, 6.965], [3.314, 4.668, 8.276], [4.643, 1.011, 8.38], [1.555, 1.122, 8.417], [0.078, 0.025, 8.405], [1.575, 5.456, 8.43], [3.048, 0.023, 8.442], [0.332, 4.059, 8.681], [1.128, 2.266, 9.958], [4.811, 4.764, 9.959], [1.326, 6.377, 10.09], [4.746, 0.785, 10.239], [3.015, 3.404, 10.457], [3.148, 7.746, 10.471], [0.703, 8.552, 10.679], [5.254, 6.854, 11.233], [0.86, 4.347, 11.272], [5.113, 2.747, 11.347], [3.094, 5.576, 11.453], [2.879, 1.255, 11.516], [5.138, 0.531, 12.495], [0.952, 2.124, 12.474], [1.146, 6.514, 12.529], [5.125, 4.952, 12.564], [3.046, 3.459, 12.709], [3.193, 7.813, 12.735], [3.105, 5.663, 13.849], [5.192, 2.772, 13.783], [1.144, 8.72, 13.555], [5.245, 7.143, 13.782], [1.007, 4.297, 13.732], [3.212, 1.322, 13.889], [3.125, 7.841, 15.027], [5.164, 4.965, 14.984], [1.096, 2.089, 14.948], [1.081, 6.414, 14.961], [3.136, 3.496, 15.048], [5.208, 0.608, 14.934], [1.091, 4.259, 16.152], [3.072, 1.291, 16.256], [5.171, 7.119, 16.248], [3.132, 5.679, 16.246], [5.196, 2.808, 16.217], [1.019, 8.556, 16.056], [1.07, 6.423, 17.427], [3.13, 3.457, 17.394], [5.183, 0.66, 17.332], [5.194, 4.961, 17.354], [1.067, 2.056, 17.385], [3.154, 7.855, 17.388], [5.15, 2.832, 18.736], [1.068, 8.675, 18.497], [3.2, 5.576, 18.639], [1.095, 4.144, 18.555], [3.201, 1.31, 18.686], [5.135, 7.332, 18.726]]}, "structure_relaxed_in_r2scan": {"lattice_angstrom": [[6.157, 0.0, 0.0], [0.0, 8.707, 0.0], [-0.169, 2.481, 31.904]], "species": ["Si", "Si", "Si", "Ni", "Ni", "Ni", "Si", "Ni", "Ni", "Ni", "Ni", "Ni", "Si", "Si", "Ni", "Si", "Si", "C", "Si", "Si", "C", "C", "Si", "C", "C", "C", "Si", "Si", "C", "Si", "C", "Si", "Si", "C", "Si", "C", "Si", "C", "Si", "C", "Si", "C", "Si", "C", "Si", "C", "Si", "C", "Si", "C", "Si", "C", "Si", "C", "Si", "C", "Si", "C", "Si", "C", "Si", "C", "Si", "C", "Si", "C", "Si", "C", "Si", "C", "Si", "C", "Si", "C", "Si", "C", "Si", "C", "Si", "C", "Si", "C", "Si", "C", "Si", "C", "Si", "C", "Si", "C", "Si", "C", "Si", "C", "Si", "C", "Si", "Si", "C", "Si", "C", "C", "Si", "C", "Si", "C", "C", "Si", "C", "Si", "Si", "Ni", "Ni", "Si", "Si", "Si", "Ni", "Ni", "Ni", "Ni", "Ni", "Ni", "Ni", "Ni", "Si", "Ni", "Si", "Ni", "Si", "Ni", "Ni", "Ni", "Ni", "Ni", "Ni", "Ni", "Ni", "Ni", "Si", "Si", "Si", "Ni", "Ni", "Ni", "Ni", "Ni", "Ni", "Ni", "Ni", "Ni", "Si", "Si", "Si", "Ni", "Ni", "Ni", "Ni", "Ni", "Ni"], "cartesian_positions_angstrom": [[5.528, 6.955, -12.217], [1.379, 3.818, -12.168], [3.234, 1.03, -12.127], [3.081, 5.215, -12.249], [5.543, 2.716, -12.254], [1.273, 8.219, -11.941], [3.088, 7.147, -10.982], [1.232, 1.879, -10.868], [1.061, 5.826, -10.81], [5.026, 1.097, -10.646], [3.579, 3.023, -10.784], [4.717, 5.569, -10.582], [6.002, 3.805, -10.182], [0.484, 8.594, -9.881], [2.772, 0.322, -9.884], [2.784, 4.787, -9.798], [4.59, 2.094, -8.567], [3.039, 3.303, -8.521], [4.628, 6.564, -8.527], [1.531, 2.162, -8.501], [3.088, 7.647, -8.431], [6.128, 3.211, -8.419], [1.601, 6.524, -8.395], [0.062, 7.583, -8.399], [4.606, 1.086, -6.944], [4.625, 5.457, -6.953], [6.142, 4.349, -6.933], [3.074, 0.012, -6.926], [1.538, 1.099, -6.921], [3.1, 4.357, -6.925], [1.542, 5.406, -6.9], [0.005, 0.012, -6.901], [4.616, 6.533, -5.397], [3.086, 3.262, -5.396], [4.622, 2.175, -5.398], [3.076, 7.619, -5.382], [1.54, 6.53, -5.38], [6.153, 3.269, -5.386], [1.536, 2.186, -5.39], [6.156, 7.62, -5.379], [0.0, 0.0, -3.848], [4.618, 5.442, -3.848], [0.0, 4.354, -3.848], [4.618, 1.088, -3.848], [3.079, 0.0, -3.848], [1.539, 5.442, -3.848], [3.079, 4.354, -3.848], [1.539, 1.088, -3.848], [1.539, 2.177, -2.309], [0.0, 7.619, -2.309], [1.539, 6.531, -2.309], [0.0, 3.265, -2.309], [4.618, 2.177, -2.309], [3.079, 7.619, -2.309], [4.618, 6.531, -2.309], [3.079, 3.265, -2.309], [3.079, 4.354, -0.77], [1.539, 1.088, -0.77], [3.079, 0.0, -0.77], [1.539, 5.442, -0.77], [6.157, 4.354, -0.77], [4.618, 1.088, -0.77], [6.157, 0.0, -0.77], [4.618, 5.442, -0.77], [4.618, 6.531, 0.77], [3.079, 3.265, 0.77], [4.618, 2.177, 0.77], [3.079, 7.619, 0.77], [1.539, 6.531, 0.77], [0.0, 3.265, 0.77], [1.539, 2.177, 0.77], [0.0, 7.619, 0.77], [0.0, 0.0, 2.309], [4.618, 5.442, 2.309], [0.0, 4.354, 2.309], [4.618, 1.088, 2.309], [3.079, 0.0, 2.309], [1.539, 5.442, 2.309], [3.079, 4.354, 2.309], [1.539, 1.088, 2.309], [1.539, 2.177, 3.848], [0.0, 7.619, 3.848], [1.539, 6.531, 3.848], [0.0, 3.265, 3.848], [4.618, 2.177, 3.848], [3.079, 7.619, 3.848], [4.618, 6.531, 3.848], [3.079, 3.265, 3.848], [3.091, 4.354, 5.366], [1.54, 1.094, 5.388], [3.076, 0.01, 5.392], [1.544, 5.434, 5.373], [0.006, 4.357, 5.403], [4.619, 1.099, 5.406], [-0.014, -0.006, 5.406], [4.62, 5.44, 5.368], [1.502, 6.506, 6.91], [1.585, 2.221, 6.917], [3.018, 7.617, 6.926], [4.517, 6.492, 6.923], [3.142, 3.317, 6.935], [0.035, 3.281, 6.955], [4.656, 2.197, 6.96], [6.109, 7.538, 6.976], [3.312, 4.666, 8.281], [4.635, 1.007, 8.389], [1.551, 1.138, 8.385], [0.087, 0.036, 8.415], [1.574, 5.459, 8.428], [3.033, 0.031, 8.462], [0.349, 4.038, 8.684], [1.123, 2.258, 9.985], [4.815, 4.761, 9.962], [1.349, 6.368, 10.084], [4.748, 0.801, 10.23], [2.989, 3.411, 10.465], [3.165, 7.74, 10.477], [0.688, 8.523, 10.708], [5.226, 6.845, 11.276], [0.854, 4.352, 11.284], [5.099, 2.748, 11.354], [3.075, 5.57, 11.454], [2.891, 1.255, 11.527], [5.132, 0.518, 12.482], [0.951, 2.135, 12.491], [1.142, 6.522, 12.524], [5.112, 4.952, 12.582], [3.024, 3.447, 12.71], [3.211, 7.799, 12.744], [3.102, 5.649, 13.848], [5.186, 2.776, 13.772], [1.166, 8.74, 13.498], [5.265, 7.15, 13.796], [0.993, 4.296, 13.738], [3.223, 1.319, 13.915], [3.116, 7.825, 15.021], [5.159, 4.961, 14.979], [1.092, 2.086, 14.948], [1.083, 6.392, 14.966], [3.121, 3.493, 15.045], [5.21, 0.608, 14.915], [1.076, 4.256, 16.162], [3.032, 1.261, 16.28], [5.158, 7.096, 16.254], [3.123, 5.67, 16.254], [5.183, 2.811, 16.206], [0.994, 8.528, 16.003], [1.069, 6.412, 17.443], [3.116, 3.428, 17.391], [5.193, 0.669, 17.304], [5.188, 4.948, 17.343], [1.047, 2.067, 17.381], [3.167, 7.851, 17.369], [5.146, 2.842, 18.741], [1.093, 8.689, 18.445], [3.206, 5.548, 18.63], [1.101, 4.125, 18.568], [3.225, 1.3, 18.707], [5.154, 7.361, 18.7]]}}], "notes_on_the_results": {"notes": ["the search could add or remove atoms at the chemical potentials given, as if from a reservoir, and the interface energy includes what that gained; had the two crystals been their only source, with pure elements left over, the same cells would give 2.59 J/m², or less if those elements reacted in turn"]}, "run_times": ["structure search with the learned potential PET-MAD, 2 runs (159 to 256 atoms): 1,004 to 1,064 s each on 16 vCPUs (AMD EPYC, Intel Xeon).", "r²SCAN relaxation in our DFT code (159 atoms): 201 s on 16 vCPUs (Intel Xeon).", "r²SCAN single point in our DFT code (159 atoms): 920 s on 16 vCPUs (Intel Xeon)."]}